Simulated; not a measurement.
{"formula": "C18H14O3", "space_group": "P-1", "property": "spin–orbit splittings at the band edges", "method": {"name": "r²SCAN with spin–orbit coupling", "program": "dft", "known_error": "In our tests on 11 semiconductors with no atom heavier than tellurium, r²SCAN's split-off energies were typically 5% under the measured ones (in Carrier and Wei, arXiv:cond-mat/0403409), while its gaps are usually too narrow, and its spin splittings have had only one test against measurement (Sakano et al., arXiv:1205.3005)."}, "notes": ["The bands, and so the gap, were made self-consistent with spin–orbit coupling, with no atom moved.", "The crystal has an inversion, which with time reversal keeps every level twofold, so no band's spins are split.", "Coordinates of k are in the reciprocal axes of the conventional cell."], "caution": "The crystal's structure or ground state is in some doubt; see the notes after the results.", "structure": {"cell": {"a": 7.534, "b": 7.777, "c": 11.498, "alpha": 85.59, "beta": 87.09, "gamma": 66.87}, "sites": [["C", "2i", 0.0275, 0.2362, 0.4313], ["C", "2i", 0.0368, 0.7454, 0.3589], ["C", "2i", 0.0296, 0.6621, 0.8747], ["C", "2i", 0.0344, 0.691, 0.6842], ["C", "2i", 0.0799, 0.0741, 0.8674], ["C", "2i", 0.0909, 0.6722, 0.4736], ["C", "2i", 0.1283, 0.808, 0.1509], ["C", "2i", 0.1411, 0.099, 0.6588], ["C", "2i", 0.1571, 0.6635, 0.2531], ["C", "2i", 0.1973, 0.0804, 0.4502], ["C", "2i", 0.1984, 0.5248, 0.8424], ["C", "2i", 0.2014, 0.5428, 0.7169], ["C", "2i", 0.2071, 0.0282, 0.7775], ["C", "2i", 0.2551, 0.0151, 0.563], ["C", "2i", 0.2664, 0.5012, 0.4991], ["C", "2i", 0.328, 0.4342, 0.6287], ["C", "2i", 0.3482, 0.3887, 0.9199], ["C", "2i", 0.4146, 0.9026, 0.7959], ["H", "2i", 0.0383, 0.2949, 0.0418], ["H", "2i", 0.1177, 0.5503, 0.2271], ["H", "2i", 0.1293, 0.0171, 0.9546], ["H", "2i", 0.1956, 0.737, 0.0719], ["H", "2i", 0.2057, 0.8976, 0.1675], ["H", "2i", 0.2853, 0.0094, 0.3776], ["H", "2i", 0.3085, 0.5984, 0.2749], ["H", "2i", 0.3053, 0.409, 1.0115], ["H", "2i", 0.3895, 0.8944, 0.5752], ["H", "2i", 0.3745, 0.2447, 0.9016], ["H", "2i", 0.441, 0.8687, 0.889], ["H", "2i", 0.456, 0.7715, 0.7527], ["H", "2i", 0.4852, 0.4051, 0.9053], ["H", "2i", 0.5101, 0.97, 0.7601], ["O", "2i", 0.0726, 0.2359, 0.2208], ["O", "2i", 0.367, 0.4014, 0.4248], ["O", "2i", 0.4727, 0.2925, 0.6466]], "relaxed_in": "r²SCAN+rVV10", "starting_structure": "a measured one from the Crystallography Open Database"}, "values": {"r²SCAN_gap_without_the_coupling_eV": 1.18, "r²SCAN_gap_with_the_coupling_eV": 1.18, "valence_top_at": "zone-boundary point k = (0.5, 0, 0)", "conduction_bottom_at": "zone-boundary point k = (0, 0.5, 0.5)", "valence_spin_splitting_meV": 0, "valence_spin_splitting_coefficient_α_eV_Å": 0, "conduction_spin_splitting_meV": 0, "conduction_spin_splitting_coefficient_α_eV_Å": 0}, "ground_state": {"method": "r²SCAN+rVV10", "program": "dft", "energy_above_hull_meV_per_atom": 215, "magnetic_order": "none"}, "notes_on_the_results": {"notes": ["Without the coupling, neither edge is a threefold level that lies clear of the other bands, so no split-off energy is given.", "The remaining notes are on the crystal's structure and ground state.", "Its volume ends 8% smaller than in the measured structure from which it began. The calculation leaves out thermal and zero-point expansion.", "In our tests on crystals of molecules, so narrow a gap in r²SCAN+rVV10 was typically 25 to 40% narrower than HSE06's, which may itself be too narrow."]}, "run_times": {"this_property": ["r²SCAN single point, 2 runs (70 atoms): 9 s (18 k-points) and 14 s (75 k-points) on 16 vCPUs.", "r²SCAN single point with band energies, 4 runs (70 atoms, 18 k-points): from 11 s (bands at 15 k-points) to 47 s (bands at 60 k-points) on 16 vCPUs, summing to 92 s.", "r²SCAN+SOC single point with band energies (70 atoms, 18 k-points, with a search for the band edges over many further k-points): 27 s on 16 vCPUs (AMD EPYC).", "Together these used 38 vCPU-minutes."]}}